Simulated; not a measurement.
{"formula": "Sn3O4", "space_group": "P4_2/mbc", "property": "point defect", "of": {"defect": "C on O's site", "site": ["O", "8h", 0.1002, 0.6245, 0]}, "method": {"name": "DD-RSH-CAM supercell at one k-point, with the atoms held where r²SCAN left them after a search in PBEsol, and corrected for its size", "program": "VASP 6.6.1, with our DFT code for the band gap and the permittivities, and pydefect 0.10.1 for the correction", "known_error": "Four deep acceptors' levels were 0.4 to 1.2 eV deeper than measured."}, "notes": ["Charges from 0 to −2 were calculated, in a supercell of 56 atoms whose images lie 10.7 Å apart. There, at one mean-value k-point, away from Γ, VASP relaxed twelve defect structures with PBEsol, and then, with r²SCAN, the best at each charge that the defect held. A relaxation stops, often at its first step in the second functional, once it is predicted to gain under 4 meV more in the first or 8 meV in the second, and that gain is counted. One that runs out of steps may have up to 50 meV left. The size correction (after Kumagai and Oba) uses a static permittivity of 11.0 to 14.0 by axis. Of three sites it is on the one that is lowest at a charge of −2, by 0.00 and 0.94 eV in PBEsol. Its other charges were started only there, and on another site its levels may differ.", "VASP then ran DD-RSH-CAM on four of the defect's structures and on the perfect cell, with the atoms held. Those are the states that were stable in r²SCAN or might become so, and the hybrid hasn't tested any other charge. The valence-band top is the perfect cell's highest level, moved by r²SCAN's step from its k-point to the true top, and the gap of 2.9 eV is DD-RSH-CAM's by our DFT code. These values leave out spin–orbit coupling, which hardly changes the ground state's gap. DD-RSH-CAM's share of exact exchange falls from 100% at short range to 19% at long range, which is the inverse of the crystal's electronic permittivity, and is half way between at 0.4 Å.", "Only the nearest neighbours are listed, so longer bonds may be left out.", "In our tests on nine oxides of Zn, Cd or main-group metals, DD-RSH-CAM's gap was always wider than the measured one, by 0.7 eV on average. So this gap may be too wide, and levels may lie nearer one edge or both than is given.", "The remaining notes are on the crystal's structure and ground state.", "The gap in r²SCAN is typically 20 to 30% too narrow, by our tests."], "caution": "Some of these results are doubtful; see the notes after them.", "structure": {"cell": {"a": 8.679, "c": 6.221}, "sites": [["Sn", "4d", 0, 0.5, 0.25], ["Sn", "8h", 0.1482, 0.1657, 0], ["O", "8g", 0.3314, 0.8314, 0.25], ["O", "8h", 0.1002, 0.6245, 0]], "relaxed_in": "r²SCAN", "starting_structure": "a guess, made by putting other elements into another crystal's structure, and relaxing or resizing it with learned potentials"}, "values": {"host_band_gap_eV": 2.91, "stable_charges": [0, -1, -2], "further_charges_may_be_stable": true, "transition_levels": [{"charges": "0/-1", "above_valence_band_eV": 1.02, "below_conduction_band_eV": 1.89}, {"charges": "-1/-2", "above_valence_band_eV": 1.59, "below_conduction_band_eV": 1.32}]}, "ground_state": {"method": "r²SCAN", "program": "our DFT code", "energy_above_hull_meV_per_atom": 38, "magnetic_order": "none"}, "notes_on_the_results": {"notes": ["As the Fermi level rises through the gap, the defect's charge goes from 0 to −1, then −2. (0/−1) lies 1.02 eV above the valence-band top and 1.89 eV below the conduction-band bottom. (−1/−2) lies 1.59 eV above the valence-band top and 1.32 eV below the conduction-band bottom. No positive state was found to be stable in the gap.", "Counting from the valence-band top, the study from r²SCAN's energies, in HSE06's gap of 2.4 eV, has (0/−1) unsettled at 0.69 eV; (−1/−2) at 1.41 eV. That puts (−1/−2) 0.95 eV below HSE06's conduction-band bottom. That study's energy at a charge of −1 isn't plain r²SCAN's, whose self-interaction tends to spread a carrier. The trapped hole's energy is taken from its orbital, as calculated in the same structure without that carrier.", "At a charge of −2, it has 4 Sn at 2.13 to 2.27 Å, where O had 3 Sn at 2.08 to 2.21 Å. At a charge of −1, with one unpaired electron and 66% of the atoms' spin on one C and two Sn, it has 4 Sn at 2.14 to 2.43 Å, where O had 3 Sn at 2.08 to 2.21 Å. At a charge of 0, it has 4 Sn at 2.13 to 2.43 Å, where O had 3 Sn at 2.08 to 2.21 Å, and lies 0.3 Å off the site.", "With self-interaction taken out, the study in r²SCAN traps a hole 1.41 eV from the valence-band top, at a charge of −1. Methods can differ by half an eV or more on such a carrier, even on one structure.", "No run was made at a positive charge, since the search stops where PBEsol shows no level of the defect's own for more holes, so such a state isn't ruled out.", "The remaining notes are on the crystal's structure and ground state.", "The crystal's relaxation began in space group Pbam with 28 atoms in the primitive cell, and ended within 0.03 Å of the higher symmetry of space group P4_2/mbc."]}, "run_times": {"this_property": ["Our DFT code, r²SCAN DFPT permittivity and Born charges with their ground state (28 atoms, 45 k-points, further k-points of its own for the field's response): 35 s on 16 vCPUs (AMD EPYC).", "Our DFT code, RPA@r²SCAN dielectric matrix at one q-point with its ground state (28 atoms, 2 k-points, 1,955 empty bands, 150 eV screening cutoff): 2.9 min on 16 vCPUs (Intel Xeon).", "Our DFT code, DD-RSH-CAM single point (28 atoms, 36 k-points): 66 s on 32 vCPUs (AMD EPYC).", "Our DFT code, DD-RSH-CAM's screened stand-in single point with band energies (28 atoms, 36 k-points, bands at 1 k-point): 2.5 min on 32 vCPUs (Intel Xeon).", "Our DFT code, r²SCAN single point (28 atoms, 24 k-points): 21 s on 4 vCPUs (Intel Xeon).", "Our DFT code, r²SCAN single point (28 atoms, 72 k-points): 9 s on 16 vCPUs (Intel Xeon).", "Our DFT code, HSE06 single point with band energies (28 atoms, 36 k-points, bands at 1 k-point): 83 s on 32 vCPUs (Intel Xeon).", "Our DFT code, r²SCAN single point with band energies (28 atoms, 54 k-points, bands at 4 k-points): 8 s on 16 vCPUs (Intel Xeon).", "Our DFT code, r²SCAN DFPT Γ-point phonons, permittivity and Born charges with their ground state (28 atoms, 45 k-points, further k-points of its own for the field's response): 3.1 min on 16 vCPUs (Intel Xeon).", "pydefect, finite-size charge corrections, 25 runs: 2 to 3 s each on 4 vCPUs (AMD EPYC), summing to 67 s.", "Its runs, timed or not, include those on the perfect crystal, and the semilocal search for the defect's structures."]}}